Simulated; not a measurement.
{"formula": "Y6C2ON2", "space_group": "C2/m", "property": "relaxed structure and formation energy", "method": {"name": "r²SCAN", "program": "dft", "known_error": "On compounds other than oxides and halides in our tests, it missed measured formation enthalpies by 0.06 eV per atom and volumes by 1.6% on average. Its competing phases and elements may have used any of our builds. Put on one zero, their energies agreed within 0.13 meV per atom in nine of ten, but about one magnetic run in fifty ended in another state."}, "notes": ["A learned potential took the relaxation's first steps, and DFT finished it. No distortion of lower symmetry was looked for, except any that an order of spins or orbitals brings, so the crystal may be unstable against one.", "The hull is built from a list of measured and predicted phases of these elements, in the same method. Most of those were relaxed by a learned potential and then loosely by DFT, which in a few left the potential's cell as it was.", "In our tests the cohesive energies of 22 transition metals missed by 0.4 eV per atom on average, and a compound carries its elements' errors in proportion.", "The states at the Fermi level are averaged over about 0.1 eV.", "A label such as Y1 counts that element's sites, in the structure's order.", "The formation energy is relative to hcp Y (ferromagnetic in r²SCAN, unlike the real metal; the moments lower that metal by about 40 meV per Y atom), graphite, O₂ molecules and N₂ molecules.", "Our list of phases has no other structure of this formula, so none was compared."], "structure": {"cell": {"a": 6.131, "b": 10.597, "c": 6.091, "beta": 109.68}, "sites": [["Y", "4i", 0.2356, 0, 0.7643], ["Y", "8j", 0.2466, 0.1772, 0.2507], ["C", "4g", 0, 0.3328, 0], ["O", "2a", 0, 0, 0], ["N", "4h", 0, 0.1659, 0.5]], "relaxed_in": "r²SCAN", "before_relaxation": {"source": "a calculated one from the Alexandria database", "space_group": "C2/m", "cell": {"a": 6.149, "b": 10.636, "c": 6.11, "beta": 109.65}, "sites": [["Y", "4i", 0.2361, 0, 0.7644], ["Y", "8j", 0.2459, 0.1773, 0.2503], ["C", "4g", 0, 0.3333, 0], ["O", "2a", 0, 0, 0], ["N", "4h", 0, 0.1658, 0.5]]}}, "values": {"formation_energy_eV_per_atom": -1.512, "energy_above_hull_meV_per_atom": 27, "cohesive_energy_eV_per_atom": 6.27, "band_gap_eV": 0.0, "states_at_fermi_level_per_eV_per_atom": 0.28, "unenhanced_sommerfeld_coefficient_mJ_per_K2_per_mol_of_atoms": 0.66, "density_g_per_cm3": 5.36, "volume_Å3_per_atom": 16.94, "magnetic_order": "none", "dimensions_of_bonding": 3, "is_polar": false, "nearest_neighbours_Å": {"Y–O": 2.35, "Y–C": 2.4, "Y–N": 2.43}, "neighbours": {"Y1": "1 O at 2.35 Å, 2 N at 2.49 Å, 2 C at 2.50 Å and 12 Y at 3.42 to 3.72 Å", "Y2": "2 C at 2.40 and 2.52 Å, 2 N at 2.43 and 2.48 Å, 1 O at 2.57 Å and 12 Y at 3.39 to 3.76 Å", "C": "6 Y (2 at 2.40, 2 at 2.50 and 2 at 2.52 Å)", "O": "6 Y (2 at 2.35 and 4 at 2.57 Å)", "N": "6 Y (2 at 2.43, 2 at 2.48 and 2 at 2.49 Å)"}, "lowest_mixture_of_other_formulas": [{"formula": "Y6ON5", "space_group": "C2/m", "share_of_atoms": 0.436, "formation_energy_eV_per_atom": -2.211, "structure_is_from": "Alexandria"}, {"formula": "Y2C", "space_group": "R-3m", "share_of_atoms": 0.294, "formation_energy_eV_per_atom": -0.418, "structure_is_from": "the Materials Project"}, {"formula": "Y2CO", "space_group": "C2/c", "share_of_atoms": 0.218, "formation_energy_eV_per_atom": -1.955, "structure_is_from": "Alexandria"}, {"formula": "Y3C4", "space_group": "P4/mnc", "share_of_atoms": 0.051, "formation_energy_eV_per_atom": -0.475, "structure_is_from": "the Materials Project"}], "energy_above_that_mixture_meV_per_atom": 27}, "notes_on_the_results": {"notes": ["Through its 2 C, 1 O and 2 N, each Y shares edges with 8 Y, and corners with 9 Y (Y–N/C/O–Y 94 to 180°).", "No lower state came from starting with parallel spins."]}, "run_times": {"relaxation_and_ground_state": ["The learned potential PET-MAD, first guess at the structure, which DFT may not use (11 atoms): 21 s on 4 vCPUs (AMD EPYC).", "r²SCAN single point, 2 runs (11 atoms): 12 s (192 k-points, light settings) and 15 s (60 k-points, spin-polarised) on 4 vCPUs (AMD EPYC).", "r²SCAN single point, 3 runs (11 atoms): from 5 s (8×8×8 k-mesh) to 11 s (192 k-points, spin-polarised, light settings) on 16 vCPUs (AMD EPYC), summing to 25 s.", "r²SCAN relaxation (11 atoms, 6×6×6 k-mesh, 5 steps): 11 s on 16 vCPUs (AMD EPYC).", "r²SCAN single point with band energies (11 atoms, 294 k-points, bands at 354 k-points): 10 s on 16 vCPUs (AMD EPYC).", "Together these used 15 vCPU-minutes."]}}